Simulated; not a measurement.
{"formula": "ZnPtF6", "space_group": "R-3", "property": "point defect", "of": {"defect": "F vacancy"}, "method": {"name": "HSE06 supercell at one k-point, with the atoms held where r²SCAN left them after a search in PBEsol, and corrected for its size", "program": "VASP 6.6.1, with our DFT code for the band gap and the permittivities, and pydefect 0.10.1 for the correction", "known_error": "Seven anion vacancies' levels were 0.5 eV from measured ones on average."}, "notes": ["Charges from +1 to −1 were calculated, in a supercell of 64 atoms whose images lie 9.9 Å apart. There, at one k-point, VASP relaxed seven defect structures with PBEsol, and then, with r²SCAN, the best at each charge that the defect held. A relaxation stops, often at its first step in the second functional, once it is predicted to gain under 4 meV more in the first or 8 meV in the second, and that gain is counted. One that runs out of steps may have up to 50 meV left. The size correction (after Kumagai and Oba) uses a static permittivity of 5.3 to 6.1 by axis.", "The remaining notes are on the crystal's structure and ground state.", "In our tests on compounds of Rh, Ir, Pd, Pt or Au with oxygen or a halogen, the gap in r²SCAN was typically 30 to 50% narrower than HSE06's, which may itself be too wide.", "With spin–orbit coupling a gap in r²SCAN is usually too narrow, so it needn't be nearer the real one than the gap without."], "caution": "Some of these results are doubtful; see the notes after them.", "values": {"host_band_gap_eV": 4.36, "stable_charges": [1, 0, -1], "transition_levels": [{"charges": "+1/0", "above_valence_band_eV": 1.07, "below_conduction_band_eV": 3.29}, {"charges": "0/-1", "above_valence_band_eV": 3.45, "below_conduction_band_eV": 0.91}]}, "structure": {"cell": {"a": 4.971, "c": 13.79}, "sites": [["Zn", "3a", 0, 0, 0], ["Pt", "3b", 0, 0, 0.5], ["F", "18f", 0.0084, 0.3556, 0.2488]], "relaxed_in": "r²SCAN", "starting_structure": "a measured one from the Crystallography Open Database"}, "ground_state": {"method": "r²SCAN", "program": "our DFT code", "energy_above_hull_meV_per_atom": 0, "magnetic_order": "none"}, "notes_on_the_results": {"notes": ["VASP then ran HSE06 on three of the defect's structures and on the perfect cell, with the atoms held. Those are the states that were stable in r²SCAN or might become so, and the hybrid hasn't tested any other charge. The valence-band top is the perfect cell's highest level, moved by r²SCAN's step from its k-point to the true top, and the gap of 4.4 eV is HSE06's by our DFT code. These values leave out spin–orbit coupling, which narrows the ground state's gap by 0.11 eV.", "As the Fermi level rises through the gap, the defect's charge goes from +1 to 0, then −1. (+1/0) lies 1.07 eV above the valence-band top and 3.29 eV below the conduction-band bottom. (0/−1) lies 3.45 eV above the valence-band top and 0.91 eV below the conduction-band bottom.", "Counting from the valence-band top, the study from r²SCAN's energies, in the same gap, has (+1/0) at 1.19 eV; (0/−1) at 3.31 eV.", "At a charge of +1, its nearest Pt (at first 1.95 Å away) moves about 0.1 Å outwards, and its nearest Zn (at first 2.02 Å away) moves about 0.3 Å outwards. At a charge of 0, with one unpaired electron and 77% of the atoms' spin on one Pt, its nearest Pt (at first 1.95 Å away) moves by under 0.05 Å on average, and its nearest Zn (at first 2.02 Å away) moves about 0.25 Å outwards. At a charge of −1, its nearest Pt (at first 1.95 Å away) moves about 0.25 Å inwards, and its nearest Zn (at first 2.02 Å away) moves about 0.85 Å inwards.", "In the study in r²SCAN, the last electron at a charge of −1 is bound hardly more deeply, if at all, than one that traps itself in the perfect crystal, which gains 1.02 eV with its self-interaction avoided. So it may belong or pass to the host, and that charge may not be stable. In such a compound of Pt, HSE06's gap may be too wide as well as too narrow, and the levels' depths err with it."]}, "run_times": {"this_property": ["Our DFT code, r²SCAN single point (8 atoms, 98 k-points): 3 s on 4 vCPUs (Intel Xeon).", "Our DFT code, HSE06 single point with band energies (8 atoms, 98 k-points, bands at 1 k-point): 16 s on 16 vCPUs (Intel Xeon).", "Our DFT code, r²SCAN single point with band energies (8 atoms, 6×6×6 k-mesh, bands at 4 k-points): 5 s on 4 vCPUs (Intel Xeon).", "Our DFT code, r²SCAN DFPT Γ-point phonons, permittivity and Born charges with their ground state (8 atoms, 196 k-points): 1.9 min on 16 vCPUs (Intel Xeon).", "pydefect, finite-size charge corrections, 8 runs: 2 s each on 4 vCPUs (AMD EPYC), summing to 16 s.", "Its runs, timed or not, include those on the perfect crystal, and the semilocal search for the defect's structures."]}}